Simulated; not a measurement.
{"formula": "C18H10CrO5", "space_group": "P-1", "property": "electric field gradients and quadrupole couplings", "method": {"name": "r²SCAN+rVV10", "program": "dft", "known_error": "In our tests on 74 crystals, 83 quadrupole couplings of various elements lay typically 10% from the measured ones, and within 25% four times in five, though small ones can be far off."}, "notes": ["The gradients are for atoms at rest. Vzz is the tensor's principal value of largest size. A coupling is the size of eQVzz/h, for the isotope's tabulated quadrupole moment Q (Stone, IAEA, INDC(NDS)-0833, 2021). A site's number counts its element's sites in the structure's order.", "Our tests had no ²H. Where water or a CH₃, NH₃ or NH₄ group turns, a measured coupling is an average, and can be far smaller.", "The remaining notes are on the crystal's structure and ground state.", "In a crystal of molecules, the gap in r²SCAN+rVV10 was typically 35 to 45% narrower than by G₀W₀ in our tests."], "structure": {"cell": {"a": 7.203, "b": 9.273, "c": 11.575, "alpha": 78.86, "beta": 79.04, "gamma": 70.52}, "sites": [["Cr", "2i", 0.0539, 0.1484, 0.1454], ["H", "2i", 0.0525, 0.5712, 0.4069], ["H", "2i", 0.1065, 0.8091, 0.1531], ["H", "2i", 0.1724, 0.0601, 0.7073], ["H", "2i", 0.1806, 0.2011, 0.365], ["H", "2i", 0.2835, 0.4325, 0.245], ["H", "2i", 0.2638, 0.3885, 0.7051], ["H", "2i", 0.4002, 0.9366, 0.5982], ["H", "2i", 0.3787, 0.5448, 0.8123], ["H", "2i", 0.4201, 0.8778, 0.1117], ["H", "2i", 0.459, 0.0724, 0.2186], ["C", "2i", 0.0181, 0.9186, 0.6595], ["C", "2i", 0.0232, 0.3538, 0.1359], ["C", "2i", 0.0363, 0.03, 0.7217], ["C", "2i", 0.1236, 0.8932, 0.1996], ["C", "2i", 0.1659, 0.1557, 0.9907], ["C", "2i", 0.1644, 0.1162, 0.3184], ["C", "2i", 0.1855, 0.8366, 0.5787], ["C", "2i", 0.1879, 0.8021, 0.9041], ["C", "2i", 0.2041, 0.5746, 0.3826], ["C", "2i", 0.2707, 0.6626, 0.4403], ["C", "2i", 0.301, 0.932, 0.1766], ["C", "2i", 0.3234, 0.041, 0.238], ["C", "2i", 0.3329, 0.4995, 0.2926], ["C", "2i", 0.3692, 0.8546, 0.5559], ["C", "2i", 0.4108, 0.4015, 0.6809], ["C", "2i", 0.4624, 0.6752, 0.4108], ["C", "2i", 0.4752, 0.4878, 0.74], ["C", "2i", 0.4763, 0.2281, 0.5275], ["O", "2i", 0.0038, 0.4837, 0.1314], ["O", "2i", 0.1366, 0.7393, 0.5257], ["O", "2i", 0.2376, 0.1577, 0.892], ["O", "2i", 0.3061, 0.2163, 0.5481], ["O", "2i", 0.3428, 0.771, 0.9345]], "relaxed_in": "r²SCAN+rVV10", "starting_structure": "a measured one from the Crystallography Open Database"}, "values": {"sites": {"Cr": {"Vzz_1e21_V_per_m2": 2.79, "asymmetry": 0.05, "isotope": "53Cr", "quadrupole_coupling_size_MHz": 10.1, "highest_NQR_line_MHz": 5.06}, "H1": {"Vzz_1e21_V_per_m2": 2.83, "asymmetry": 0.07, "isotope": "2H", "quadrupole_coupling_size_MHz": 0.196, "highest_NQR_line_MHz": 0.15}, "H2": {"Vzz_1e21_V_per_m2": 2.91, "asymmetry": 0.05, "isotope": "2H", "quadrupole_coupling_size_MHz": 0.201, "highest_NQR_line_MHz": 0.154}, "H3": {"Vzz_1e21_V_per_m2": 2.82, "asymmetry": 0.07, "isotope": "2H", "quadrupole_coupling_size_MHz": 0.195, "highest_NQR_line_MHz": 0.149}, "H4": {"Vzz_1e21_V_per_m2": 2.76, "asymmetry": 0.06, "isotope": "2H", "quadrupole_coupling_size_MHz": 0.19, "highest_NQR_line_MHz": 0.146}, "H5": {"Vzz_1e21_V_per_m2": 2.9, "asymmetry": 0.05, "isotope": "2H", "quadrupole_coupling_size_MHz": 0.2, "highest_NQR_line_MHz": 0.153}, "H6": {"Vzz_1e21_V_per_m2": 2.86, "asymmetry": 0.04, "isotope": "2H", "quadrupole_coupling_size_MHz": 0.198, "highest_NQR_line_MHz": 0.15}, "H7": {"Vzz_1e21_V_per_m2": 2.93, "asymmetry": 0.1, "isotope": "2H", "quadrupole_coupling_size_MHz": 0.202, "highest_NQR_line_MHz": 0.157}, "H8": {"Vzz_1e21_V_per_m2": 2.93, "asymmetry": 0.06, "isotope": "2H", "quadrupole_coupling_size_MHz": 0.202, "highest_NQR_line_MHz": 0.155}, "H9": {"Vzz_1e21_V_per_m2": 2.87, "asymmetry": 0.04, "isotope": "2H", "quadrupole_coupling_size_MHz": 0.198, "highest_NQR_line_MHz": 0.15}, "H10": {"Vzz_1e21_V_per_m2": 2.88, "asymmetry": 0.06, "isotope": "2H", "quadrupole_coupling_size_MHz": 0.199, "highest_NQR_line_MHz": 0.153}, "C1": {"Vzz_1e21_V_per_m2": 1.88, "asymmetry": 0.49}, "C2": {"Vzz_1e21_V_per_m2": -6.36, "asymmetry": 0.03}, "C3": {"Vzz_1e21_V_per_m2": 3.33, "asymmetry": 0.32}, "C4": {"Vzz_1e21_V_per_m2": 2.93, "asymmetry": 0.17}, "C5": {"Vzz_1e21_V_per_m2": -6.31, "asymmetry": 0.06}, "C6": {"Vzz_1e21_V_per_m2": 3.43, "asymmetry": 0.33}, "C7": {"Vzz_1e21_V_per_m2": -3.61, "asymmetry": 0.19}, "C8": {"Vzz_1e21_V_per_m2": -6.29, "asymmetry": 0.05}, "C9": {"Vzz_1e21_V_per_m2": 2.45, "asymmetry": 0.33}, "C10": {"Vzz_1e21_V_per_m2": -3.92, "asymmetry": 0.47}, "C11": {"Vzz_1e21_V_per_m2": 3.55, "asymmetry": 0.19}, "C12": {"Vzz_1e21_V_per_m2": 2.73, "asymmetry": 0.13}, "C13": {"Vzz_1e21_V_per_m2": 3.35, "asymmetry": 0.04}, "C14": {"Vzz_1e21_V_per_m2": 1.61, "asymmetry": 0.09}, "C15": {"Vzz_1e21_V_per_m2": 3.36, "asymmetry": 0.19}, "C16": {"Vzz_1e21_V_per_m2": 2.06, "asymmetry": 0.29}, "C17": {"Vzz_1e21_V_per_m2": 2.99, "asymmetry": 0.09}, "C18": {"Vzz_1e21_V_per_m2": 4.05, "asymmetry": 0.24}, "O1": {"Vzz_1e21_V_per_m2": 0.26, "asymmetry": 0.21, "Vzz_axis": "at 82° to its shortest bond (to C)", "isotope": "17O", "quadrupole_coupling_size_MHz": 0.159, "highest_NQR_line_MHz": 0.047}, "O2": {"Vzz_1e21_V_per_m2": 15.5, "asymmetry": 0.22, "Vzz_axis": "at 30° to its shortest bond (to C)", "isotope": "17O", "quadrupole_coupling_size_MHz": 9.61, "highest_NQR_line_MHz": 2.86}, "O3": {"Vzz_1e21_V_per_m2": -0.67, "asymmetry": 0.13, "Vzz_axis": "at 84° to its shortest bond (to C)", "isotope": "17O", "quadrupole_coupling_size_MHz": 0.416, "highest_NQR_line_MHz": 0.124}, "O4": {"Vzz_1e21_V_per_m2": -16.4, "asymmetry": 0.08, "Vzz_axis": "at 90° to its shortest bond (to C)", "isotope": "17O", "quadrupole_coupling_size_MHz": 10.1, "highest_NQR_line_MHz": 3.04}, "O5": {"Vzz_1e21_V_per_m2": -0.37, "asymmetry": 0.41, "Vzz_axis": "at 89° to its shortest bond (to C)", "isotope": "17O", "quadrupole_coupling_size_MHz": 0.227, "highest_NQR_line_MHz": 0.066}}}, "ground_state": {"method": "r²SCAN+rVV10", "program": "dft", "energy_above_hull_meV_per_atom": 320, "magnetic_order": "none"}, "notes_on_the_results": {"notes": ["By Löwdin's projections, O2's p orbital along the axis of Vzz holds 1.27 electrons, and the two across it 1.69 each on average; O3's p orbital along the axis of Vzz holds 1.53 electrons, and the two across it 1.54 each on average; O4's p orbital along the axis of Vzz holds 1.86 electrons, and the two across it 1.47 each on average. These counts move charge from anions to cations, so they compare only between sites with like neighbours, and to about 0.03 electron. In our tests such counts followed large changes of a gradient, but not always those of about 10%.", "The remaining notes are on the crystal's structure and ground state.", "Its volume ends 5% smaller than in the measured structure from which it began. The calculation leaves out thermal and zero-point expansion."]}, "run_times": {"this_property": ["r²SCAN+rVV10 single point with electric field gradients (68 atoms, 60 k-points): 49 s on 16 vCPUs (Intel Xeon).", "r²SCAN+rVV10 single point (68 atoms, 60 k-points): 99 s on 16 vCPUs (Intel Xeon).", "Together these used 39 vCPU-minutes."]}}